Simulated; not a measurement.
{"series": "Films of Ta2Si (CuAl2 type) with diffuse faces", "what_changes": "the face and the current's direction", "about": "These values are gathered from the members' own records, and the series may have further members that aren't given here. A pair of members is compared in the methods that have both. The methods disagree on it if two put it in opposite orders, each by more than any stated margin, and it's otherwise too close to tell if one is within that margin. Signs are counted likewise. A percentage is null where the mean size is within the margin. Agreement between methods doesn't show that they're right.", "quantities": [{"quantity": "the resistivity at 10 nm and 295 K, in µΩ cm", "methods_and_checks": ["Plane-wave PAW DFT, on perfect crystals, each at its functional's own 0 K lattice. Each film or square line is a flawless single crystal at 295 K, with the bulk's bands, and with walls that are assumed to scatter every electron diffusely. Grain boundaries, liners, surface states and confinement are left out, so the narrowest widths only show that model's limit. It's solved in the relaxation-time approximation, in which each state takes the transport time of the nearest patch of the Fermi surface in the bulk's full Boltzmann solution for scattering by phonons. A mean is over 192 evenly spread orientations, as for long grains in series. This model passed its lab check on elemental metals' films. With diffuse faces the main method differed from 16 measured rises in resistivity of thin single-crystal films, of 6 elemental metals and nearly all from one laboratory, by 39% on average (12 too low), where our limit for passing is 50%, and gave about half of the one magnet's. It differed from 12 less certain values by a factor of 1.5 on average. An earlier study of this model missed a stricter limit on more films. Lines are unchecked. No compound has a firm check. The indices count a conventional cell whose a, b and c are 6.17, 6.17 and 5.05 Å."], "members": [{"member": "(001), with the current along [100]", "r²SCAN": 53.3, "PBEsol": 54.1, "RPBE": 56.5, "r²SCAN with spin–orbit coupling": 60.4}, {"member": "(001), with the current at right angles to [100]", "r²SCAN": 53.3, "PBEsol": 54.1, "RPBE": 56.5, "r²SCAN with spin–orbit coupling": 60.4}, {"member": "(100), with the current along [001]", "r²SCAN": 32.9, "PBEsol": 32.4, "RPBE": 35.2, "r²SCAN with spin–orbit coupling": 35.8}, {"member": "(100), with the current at right angles to [001]", "r²SCAN": 50.7, "PBEsol": 52.5, "RPBE": 54.2, "r²SCAN with spin–orbit coupling": 56.5}, {"member": "(110), with the current along [001]", "r²SCAN": 32.6, "PBEsol": 32.1, "RPBE": 34.9, "r²SCAN with spin–orbit coupling": 35.5}, {"member": "(110), with the current at right angles to [001]", "r²SCAN": 51.0, "PBEsol": 51.6, "RPBE": 54.0, "r²SCAN with spin–orbit coupling": 57.7}, {"member": "(101), with the current along [11-1]", "r²SCAN": 47.8, "PBEsol": 48.9, "RPBE": 50.8, "r²SCAN with spin–orbit coupling": 53.5}, {"member": "(101), with the current at right angles to [11-1]", "r²SCAN": 49.3, "PBEsol": 50.5, "RPBE": 52.4, "r²SCAN with spin–orbit coupling": 55.2}, {"member": "(111), with the current along [10-1]", "r²SCAN": 45.6, "PBEsol": 46.5, "RPBE": 48.5, "r²SCAN with spin–orbit coupling": 51.3}, {"member": "(111), with the current at right angles to [10-1]", "r²SCAN": 49.5, "PBEsol": 50.4, "RPBE": 52.6, "r²SCAN with spin–orbit coupling": 56.1}], "agreement": {"margin": 0.5, "all methods": {"on_each_member's_sign": {"agree": 10, "disagree": 0}, "on_each_pair's_order": {"agree": 40, "disagree": 1, "too_close_to_tell": 4}}, "PBEsol against r²SCAN": {"on_each_member's_sign": {"agree": 10, "disagree": 0}, "on_each_pair's_order": {"agree": 41, "disagree": 0, "too_close_to_tell": 4}, "mean_difference": 0.71, "mean_absolute_difference_as_percent_of_the_mean_size": 2.0, "mean_absolute_difference_in_changes_between_members_as_percent_of_their_mean_size": 9.7}, "RPBE against r²SCAN": {"on_each_member's_sign": {"agree": 10, "disagree": 0}, "on_each_pair's_order": {"agree": 41, "disagree": 0, "too_close_to_tell": 4}, "mean_difference": 2.96, "mean_absolute_difference_as_percent_of_the_mean_size": 6.4, "mean_absolute_difference_in_changes_between_members_as_percent_of_their_mean_size": 5.2}, "r²SCAN with spin–orbit coupling against r²SCAN": {"on_each_member's_sign": {"agree": 10, "disagree": 0}, "on_each_pair's_order": {"agree": 40, "disagree": 0, "too_close_to_tell": 5}, "mean_difference": 5.64, "mean_absolute_difference_as_percent_of_the_mean_size": 12.1, "mean_absolute_difference_in_changes_between_members_as_percent_of_their_mean_size": 20.5}}}]}